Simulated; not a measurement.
{"formula": "Rb3Tl2Br9", "space_group": "P-3m1", "property": "band gap under pressure", "method": {"name": "r²SCAN+rVV10, from cells of slightly less and more volume with the shape and atoms relaxed, at 0 K", "program": "dft", "known_error": "In our tests of r²SCAN on nine mostly stiff crystals without moments, the gap's dE/d ln V was on average 1.0 eV from the measured one and its dE/dP 7 meV per GPa, though a soft crystal's error per GPa can be many times that."}, "notes": ["The slopes leave out spin–orbit coupling, which can change them."], "caution": "The crystal's structure or ground state is in some doubt; see the notes after the results.", "structure": {"cell": {"a": 7.659, "c": 9.383}, "sites": [["Rb", "1a", 0, 0, 0], ["Rb", "2d", "1/3", "2/3", 0.3368], ["Tl", "2d", "1/3", "2/3", 0.8042], ["Br", "3e", 0.5, 0, 0], ["Br", "6i", 0.1602, 0.8398, 0.6658]], "relaxed_in": "r²SCAN+rVV10", "starting_structure": "a calculated one from the Alexandria database"}, "values": {"gap_slope_with_pressure_meV_per_GPa": -91.9, "gap_slope_with_log_volume_eV": 1.77, "least_direct_gap_slope_with_log_volume_eV": 1.81, "hydrostatic_bulk_modulus_GPa": 19.3}, "ground_state": {"method": "r²SCAN+rVV10", "program": "dft", "energy_above_hull_meV_per_atom": 16, "band_gap_eV": 0.26, "band_gap_with_spin_orbit_eV": 0.18, "magnetic_order": "none"}, "notes_on_the_results": {"notes": ["With 1% less and more volume (steps of 0.01 in ln V), and the shape and atoms relaxed, the pressure changes by +0.20 and −0.19 GPa, which is a bulk modulus of 19.3 GPa. Each 1% of volume changes a by 0.32% and c by 0.36%.", "The r²SCAN+rVV10 gap changes by −18 meV when squeezed and by +17 meV when stretched, so dE/d ln V is 1.77 eV and dE/dP is −91.9 meV per GPa.", "The least direct gap changes by −18 meV when squeezed and by +18 meV when stretched, so its dE/d ln V is 1.81 eV and its dE/dP is −93.8 meV per GPa.", "The remaining notes are on the crystal's structure and ground state.", "The crystal lies 16 meV per atom above another structure of this formula, one built by analogy with a form of Rb₃Bi₂Br₉, in space group P2_1/c.", "In r²SCAN+rVV10, a gap as narrow as this crystal's is often half the real one, or less."]}, "run_times": {"this_property": ["r²SCAN+rVV10 relaxation in a fixed cell, 5 runs (14 atoms, 100 k-points): from 9 s (1 step) to 19 s (6 steps) on 16 vCPUs (Intel Xeon), summing to 69 s.", "r²SCAN+rVV10 single point with band energies, 3 runs (14 atoms, 4×4×4 k-mesh, bands at 38 k-points): 6 to 11 s each on 16 vCPUs (Intel Xeon), summing to 26 s.", "Together these used 25 vCPU-minutes."]}}